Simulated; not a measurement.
{"formula": "Hf2Zn3In", "space_group": "Fmmm", "property": "Bader charges", "method": {"name": "r²SCAN, with Bader's analysis of the density", "program": "our DFT code", "known_error": "In our tests on over 100 crystals, our DFT code's and VASP's mean charges of an element differed by 0.01 e in the median, and by about 0.3 e at most, in perchlorates, where our DFT code's match a calculation with all the electrons."}, "notes": ["Sites are numbered by element in the order of the structure's list, and are given only where an element's atoms differ by 0.05 e or more.", "A Bader charge is not an oxidation state: in a salt it's usually smaller, and in an alloy it also counts how the atoms share the space.", "Our own script averages the atoms' charges, and gives any maximum of the density on a bond between two like atoms of a non-metal or metalloid to those atoms.", "Electrons between the atoms, as in an electride, count as an atom's unless the density has a maximum there.", "The values leave out spin–orbit coupling."], "values": {"mean_charges_e": {"Hf": 1.23, "Zn": -0.56, "In": -0.79}, "charges_of_unlike_sites_e": {"Hf1": 1.2, "Hf2": 1.26}, "mean_basin_volumes_Å3": {"Hf": 16.4, "Zn": 17.1, "In": 22.5}}, "structure": {"cell": {"a": 6.325, "b": 8.829, "c": 15.278}, "sites": [["Hf", "8f", 0.25, 0.25, 0.25], ["Hf", "8g", 0.2437, 0, 0], ["Zn", "8i", 0, 0, 0.1619], ["Zn", "16m", 0, 0.2426, 0.0806], ["In", "8i", 0, 0, 0.3343]], "relaxed_in": "r²SCAN", "starting_structure": "a calculated one from the Alexandria database"}, "ground_state": {"method": "r²SCAN", "program": "our DFT code", "energy_above_hull_meV_per_atom": 31, "magnetic_order": "none"}, "run_times": {"this_property": ["Our DFT code, r²SCAN single point with Bader charges (12 atoms, 504 k-points): 18 s on 16 vCPUs (AMD EPYC)."]}}